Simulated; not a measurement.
{"material": "P3₁21 GeO₂(10-10) on P-6m2 WC(11-20)", "what": "A dielectric film's permittivity, and the inverse capacitance of its ideal interface, calculated in r²SCAN+rVV10", "check_against_measurements": "The interface capacitance from this method failed its check against measurements, so it is only an ideal, abrupt interface's and shouldn't be taken for a real device's. On six measured capacitors it did worse than guessing, being about 60 m²/F too low for two of amorphous Al₂O₃, for which sapphire stood in, and from 7 too low to 9 too high for the others. The permittivities were far better than guessing, but also missed the bars that were set beforehand: the static one through a few crystals with soft modes, and the electronic one narrowly.", "cell": {"method": "Both lattices are from r²SCAN+rVV10 in VASP, and the electrode is strained to fit the film. This is the pair's smallest fit, whose faces needn't be those that would grow. The learned potential PET-MAD, with D3's dispersion, relaxed 32 placings and chose the endings and how the two lie. r²SCAN+rVV10 in our DFT code then relaxed the stack to 0.01 eV/Å, within any symmetry that it nearly had, and with the electrode's last 3 Å held where that potential left it. The DFT runs have no spin. It wasn't searched for unstable modes, and nothing tests whether the two would react.", "film": {"bulk_lattice_lengths_A": [4.927, 4.927, 5.651], "atoms": 45, "thickness_between_outer_atoms_A": 19.4, "plane_at_the_interface_before_relaxing": "2 O"}, "electrode": {"bulk_lattice_lengths_A": [2.905, 2.905, 2.833], "atoms": 28, "thickness_between_outer_atoms_A": 8.7, "plane_at_the_interface_before_relaxing": "2 W and 2 C", "strain_in_the_plane": "−0.3% and −2.1%"}, "shortest_distance_across": "1.93 Å, from the electrode's W to the film's O"}, "definitions": "The permittivity is along the film's normal. For a film of thickness t, 1/C per area is t/(ε ε₀) plus this one interface's inverse capacitance, and a capacitor's other interface adds its own. t counts from where the film would begin if all its atoms had the density of its middle, and each Å by which that plane is moved into the film adds 11.29/ε m²/F. A negative value only means that the film acts thinner than t. The added oxide thickness is the same quantity in Å of SiO₂. The electrode's imperfect screening is included. A small part of that, the Fermi level's rise within its bands, was worked out from its levels outside the program. Here t counts from 0.86 Å above the electrode's highest atom. Our DFT code's own output counts t from the input's dielectric_boundary, midway between the two sides, and lacks that small part, so it prints another value.", "with_relaxed_ions": {"method": "r²SCAN+rVV10, on 5×5 k-points with 0.15 eV of Gaussian smearing. A charged sheet over the film draws in 3×10¹² electrons per cm², and the values come from a straight line through the potential's change in the film. The ions relax in its field, at 0 K, with the film free along its normal and in shear but clamped in its plane. Constant forces cancel those that the first relaxation left.", "program": "Our DFT code (PAW, 500 eV)", "known_error": "The permittivity was a median of 4% from measurements at room temperature, on 39 crystals, but four of the five measured above 30 came out 18 to 110% too high. The inverse capacitance failed its check, and in trials on about 40 stacks a thicker film, a tighter relaxation or an electrode's finer k-mesh moved it by up to 0.8 m²/F, but for one that then fell into another structure.", "errors_from_the_lines_bend_and_any_leak_alone": {"permittivity": 0.04, "inverse_capacitance_m2_per_F": 0.1}, "static_permittivity": 6.43, "inverse_interface_capacitance_m2_per_F": -1.8, "added_oxide_thickness_A": -0.6}, "with_frozen_ions": {"method": "r²SCAN+rVV10, on 5×5 k-points with 0.15 eV of Gaussian smearing. A charged sheet over the film draws in 3×10¹² electrons per cm², and the values come from a straight line through the potential's change in the film. The ions are frozen.", "program": "Our DFT code (PAW, 500 eV)", "known_error": "The permittivity was 5% too high on average, against 36 measured crystals. This inverse capacitance wasn't compared with measurements. A k-mesh twice as fine moved it by up to 0.3 m²/F on ten electrodes. VASP repeated it within 0.5 on five of the six stacks that had a value in both codes.", "errors_from_the_lines_bend_and_any_leak_alone": {"permittivity": 0.02, "inverse_capacitance_m2_per_F": 0.2}, "electronic_permittivity": 3.0, "inverse_interface_capacitance_m2_per_F": -2.7, "added_oxide_thickness_A": -0.9}, "bulk_crystal": {"method": "The dielectric response of the film's bulk crystal in r²SCAN+rVV10, along the film's normal, at 0 K and in a fixed cell", "program": "our DFT code", "known_error": "Against measurements, the electronic value was 5% too high on average (41 crystals). The static one was a median of 5% off (43), but up to 60% too high where a mode is soft, and over three times too high in rutile.", "pressure_at_this_lattice_GPa": -0.1, "static_permittivity": 6.02, "electronic_permittivity": 2.99}, "structure": {"about": "As relaxed above. The first 45 atoms are the film's.", "cell_in_the_plane_A": [[4.927, 0.0], [0.0, 5.651]], "symbols": "O Ge O O O Ge Ge O O O Ge O O O Ge Ge O O O Ge O O O Ge Ge O O O Ge O O O Ge Ge O O O Ge O O O Ge Ge O O W C W C W C W C W C W C W C W C W C W C W C W C W C W C", "positions_A": "3.38 0.41 35.83; 4.07 1.76 34.95; 3.90 3.23 35.85; 0.79 1.32 34.58; 1.64 4.28 34.45; 3.29 4.56 34.91; 0.83 5.53 33.55; 4.13 4.92 33.39; 3.37 2.16 33.40; 1.50 0.39 32.03; 2.57 1.78 31.91; 1.69 3.24 31.55; 3.70 1.35 30.66; 4.37 4.24 30.22; 1.10 3.75 29.99; 3.56 -0.01 29.56; 1.92 5.11 29.27; 1.28 2.34 28.97; 4.17 0.50 28.01; 0.26 1.87 27.64; 4.21 3.27 27.28; 1.29 1.37 26.33; 1.91 4.24 25.97; 3.57 3.75 25.73; 1.11 -0.02 25.29; 4.38 5.15 25.06; 3.76 2.37 24.68; 1.74 0.47 23.74; 2.71 1.88 23.38; 1.70 3.25 23.03; 3.72 1.41 22.04; 4.36 4.29 21.76; 1.07 3.75 21.48; 3.54 5.64 21.02; 1.89 5.14 20.80; 1.24 2.37 20.42; 4.12 0.51 19.46; 0.15 1.93 19.13; 4.08 3.39 18.99; 1.08 1.57 17.70; 1.83 4.59 17.57; 3.40 3.84 17.47; 1.07 0.23 16.55; 4.31 5.08 16.47; 3.57 2.33 16.57; 3.17 2.20 6.00; 1.71 3.61 6.04; 0.79 2.20 7.33; 4.07 3.61 7.36; 3.26 2.20 8.83; 1.60 3.61 8.83; 0.79 2.20 10.29; 4.06 3.61 10.29; 3.25 2.19 11.74; 1.61 3.61 11.74; 0.80 2.21 13.24; 4.07 3.61 13.19; 3.24 2.27 14.68; 1.74 3.64 14.51; 3.17 5.03 6.00; 1.71 0.79 6.04; 0.79 5.03 7.33; 4.07 0.79 7.36; 3.26 5.03 8.83; 1.60 0.79 8.83; 0.79 5.03 10.29; 4.07 0.79 10.29; 3.25 5.03 11.74; 1.60 0.79 11.76; 0.79 5.02 13.20; 4.05 0.80 13.24; 3.26 4.98 14.60; 1.66 0.74 14.74"}, "run_times": ["structure search with the learned potential PET-MAD and D3 (73 atoms): 273 s on 16 vCPUs (AMD EPYC).", "r²SCAN+rVV10 relaxation of the stack in our DFT code (73 atoms): 255 s on 16 vCPUs (AMD EPYC).", "r²SCAN+rVV10 gating of the stack with frozen ions in our DFT code (73 atoms): 305 s on 16 vCPUs (AMD EPYC).", "r²SCAN+rVV10 gating of the stack with relaxed ions in our DFT code (73 atoms): 1,306 s on 16 vCPUs (AMD EPYC).", "r²SCAN+rVV10 dielectric response of the bulk crystal in our DFT code (9 atoms): 50 s on 16 vCPUs (AMD EPYC)."]}